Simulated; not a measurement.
{"material": "amorphous Si₅₈H₄₂ at 2.048 g/cm³", "nominal_atomic_percent": {"H": 42.0, "Si": 58.0}, "how_its_cells_were_made": "Learned potentials (NEPs) cooled 6 melts of about 143 atoms (starting temperature 1900 to 2100 K) at 4.2 to 280 K/ps, at the stated density. Of several coolings of each, the amorphous one of lowest energy was annealed by the learned potential PET-MAD. The amorphous ones were 6 from NEP89. VASP, in r²SCAN+rVV10 without spin, then relaxed each glass's atoms at 0 K. Springs hindered gas molecules from forming while it was hot. The density is an input. So fast a quench leaves far more dangling bonds than a real film has, and the composition may really crystallise or unmix.", "cell": "Number 6 of 6. One cell's values scatter about the glass's.", "atoms_in_the_cell": {"H": 60, "Si": 83}, "structure": {"method": "A learned potential's quench, last relaxed in r²SCAN+rVV10 by our DFT code.", "cubic_cell_side_angstrom": 12.47, "positions_angstrom": {"H": [[3.95, 2.84, 9.11], [5.87, 6.88, 5.01], [0.84, 0.48, 2.06], [7.07, 8.9, 5.67], [11.69, 5.97, 4.52], [3.82, 8.01, 4.76], [2.66, 1.91, 5.91], [5.32, 0.42, 9.72], [2.18, 1.28, 8.32], [1.9, 8.35, 5.31], [8.83, 6.28, 8.01], [4.82, 7.1, 7.55], [6.12, 3.58, 8.55], [7.83, 5.1, 12.26], [0.52, 11.39, 4.25], [7.15, 8.84, 3.57], [0.38, 11.74, 8.52], [9.43, 0.36, 8.24], [2.91, 7.63, 10.19], [11.51, 10.73, 1.82], [10.77, 11.43, 11.27], [10.88, 10.78, 4.32], [0.25, 9.57, 5.31], [5.0, 6.05, 9.83], [7.19, 1.74, 9.26], [8.89, 8.81, 6.08], [0.04, 4.57, 6.84], [11.86, 11.57, 6.42], [11.18, 0.33, 9.58], [8.36, 7.28, 10.34], [4.58, 8.0, 11.09], [10.31, 4.19, 7.98], [2.25, 9.48, 3.39], [9.95, 7.43, 4.14], [2.09, 2.5, 0.49], [11.45, 6.04, 6.26], [2.13, 11.59, 12.45], [10.07, 0.73, 4.43], [9.24, 10.21, 2.47], [8.19, 8.87, 8.86], [11.7, 8.75, 3.26], [11.44, 1.49, 5.56], [10.89, 4.17, 5.45], [12.41, 12.46, 12.24], [3.68, 0.4, 9.09], [4.39, 1.51, 7.53], [5.12, 10.06, 4.34], [3.3, 4.63, 10.57], [4.16, 11.09, 5.86], [5.14, 8.88, 6.0], [6.08, 0.41, 7.46], [6.7, 7.04, 8.8], [1.63, 6.82, 8.58], [9.32, 11.59, 5.88], [3.57, 5.75, 8.53], [2.58, 6.41, 6.39], [7.75, 10.66, 4.34], [7.31, 12.08, 1.47], [4.34, 12.01, 11.64], [7.05, 5.27, 9.97]], "Si": [[11.55, 1.67, 9.09], [0.95, 1.93, 7.81], [2.46, 5.21, 1.11], [4.12, 1.95, 6.15], [4.77, 7.89, 1.75], [2.07, 8.02, 11.35], [3.59, 7.16, 3.59], [9.22, 3.95, 2.71], [1.51, 6.83, 2.57], [6.04, 2.45, 1.47], [4.67, 5.85, 0.65], [3.3, 9.21, 0.5], [4.66, 4.18, 6.02], [0.85, 8.0, 8.1], [9.69, 11.94, 12.15], [1.07, 4.21, 7.85], [4.87, 10.75, 12.24], [10.84, 6.55, 9.43], [7.97, 5.85, 2.32], [4.09, 1.67, 2.47], [11.5, 2.67, 0.51], [5.95, 4.7, 2.19], [7.34, 4.33, 11.08], [5.29, 10.13, 8.67], [7.37, 7.79, 11.32], [11.2, 4.59, 1.77], [3.74, 3.2, 10.54], [2.87, 12.13, 2.83], [4.38, 4.98, 3.88], [8.79, 6.51, 4.4], [3.36, 11.48, 8.69], [2.27, 8.97, 6.6], [11.52, 10.38, 5.59], [1.26, 12.42, 11.58], [3.03, 5.27, 7.24], [6.19, 11.12, 1.65], [7.1, 7.42, 5.65], [0.32, 5.14, 9.87], [9.47, 9.64, 8.87], [2.84, 3.58, 2.81], [4.92, 11.32, 3.59], [1.07, 5.97, 11.9], [9.48, 4.34, 4.99], [8.37, 7.72, 0.94], [9.06, 2.98, 10.43], [8.29, 1.92, 2.14], [8.23, 2.86, 6.29], [10.78, 8.65, 10.56], [9.72, 2.82, 8.17], [10.62, 8.24, 0.42], [6.47, 1.07, 10.38], [7.91, 11.7, 5.38], [0.45, 1.68, 5.59], [10.12, 11.25, 1.87], [2.79, 11.21, 6.44], [10.17, 8.99, 6.79], [5.25, 0.99, 4.43], [6.42, 9.87, 10.74], [7.78, 11.73, 10.91], [10.4, 4.82, 10.77], [6.6, 4.21, 7.28], [12.46, 8.67, 1.98], [1.96, 2.15, 11.52], [4.45, 8.5, 7.24], [0.84, 3.15, 3.87], [5.33, 6.72, 11.11], [0.07, 5.3, 3.52], [5.72, 2.81, 11.68], [10.23, 0.81, 2.95], [1.88, 10.13, 2.08], [0.49, 9.14, 10.08], [9.43, 1.78, 12.43], [7.38, 6.37, 7.68], [11.27, 6.06, 0.07], [1.25, 11.23, 9.61], [8.56, 11.74, 8.76], [11.35, 7.1, 7.27], [6.71, 11.53, 7.39], [1.58, 12.3, 4.77], [12.35, 1.6, 2.35], [12.35, 3.0, 10.85], [7.52, 1.38, 4.55], [6.84, 8.96, 2.12]]}}, "density": {"method": "It's an input.", "g_per_cm3": 2.05}, "pressure": {"method": "The static pressure at that density, in r²SCAN+rVV10 by our DFT code.", "known_error": "It was within 1.5 GPa of VASP's in 19 films. It depends on the quench, and isn't a prediction of a deposited film's stress.", "gpa": 5.3}, "thermal_conductivity": {"method": "Calculated by the harmonic theory of Allen and Feldman, in r²SCAN+rVV10 without spin, by our plane-wave PAW DFT code. That relaxed the cell's atoms again at its volume, to 0.003 eV/Å, and found its force constants by perturbation theory, at 500 eV and the k-point (¼, ¼, ¼). They were interpolated to 4×4×4 wavevectors, with the long-ranged forces of the Born charges. A mode's diffusivity sums its couplings to the others by the heat flux, and we gave that sum's delta function a Gaussian's standard deviation of 1.1 meV, which is four spacings of the lower half of the modes. The modes have Bose–Einstein statistics, and the structure is frozen at every temperature. Anharmonicity, the long free paths of sound waves, any electrons' heat and a film's interfaces are left out.", "known_error": "It failed its check, and can read far too low. For 17 films of silicon nitride, silicon and carbon at room temperature, it gave a median 0.7 of the measured value, and 0.4 to 1.0 for eight in ten. It told them apart no better than one constant does. Hydrogenated silicon came out at a third of the measured value, and a bulk diamond-like carbon at under a tenth. Three carbon films read 0.8 to 1.5 at room temperature, and 0.4 to 0.9 at 100 K.", "at_300_k_w_per_m_k": 0.537, "along_x_y_and_z_at_300_k_w_per_m_k": [0.592, 0.498, 0.521], "by_temperature_w_per_m_k": {"100 K": 0.329, "150 K": 0.415, "200 K": 0.472, "250 K": 0.51, "300 K": 0.537, "400 K": 0.569, "500 K": 0.587, "600 K": 0.598}}, "dielectric_response": {"method": "Perturbation theory in r²SCAN+rVV10 by our DFT code, on a shifted 2×2×2 mesh, with the ions' part from the harmonic modes at Γ. One soft mode can dominate that part in a cell.", "known_error": "These weren't checked against measurements, and defect levels in a quenched cell's gap can inflate them. In 16 cells the electronic constant was a median 7% above that of a method in VASP, and the static one 11%.", "electronic_dielectric_constant": 9.98, "static_dielectric_constant": 11.7, "mean_born_charges_e": {"H": -0.58, "Si": 0.42}}, "run_times": ["r²SCAN+rVV10 relaxation, perturbation theory with a field and Allen–Feldman sums in our DFT code (143 atoms): 1,810 s on 16 vCPUs (AMD EPYC)."]}